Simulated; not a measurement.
{"formula": "CrGeS3", "space_group": "P2_1/m", "property": "orbital make-up of the electronic states", "method": {"name": "r²SCAN+rVV10, with Löwdin's projections of the states", "program": "our DFT code", "known_error": "In our tests on 61 crystals, our DFT code and VASP agreed within 0.05 eV on a centre and 1 point on a share nine times in ten, but another choice of orbitals often changes a share by 10 to 60% of itself, and typically moves a centre by 0.1 eV, or by 0.3 for an early metal's d and 0.7 for a metal's p."}, "notes": ["Our DFT code projects the states on free atoms' orbitals, made orthogonal by Löwdin's method, and our own script averages over energy, so counts and shares are approximate.", "A shell's centre is the mean energy of the middle 80% of its filled states, over all its element's atoms, and its marks are the means around their 10% and 90% points. Its count includes its share of the bonds, so a formally empty shell has one too.", "Energies are from the valence-band top, and states are counted down to −17 eV. A shell may have gaps between its marks, so its centre is a mean and needn't be a level. Weight in a distant band can pull a mark far out, and the centre too.", "The shares of the highest filled and the lowest empty state are means over any states that are degenerate with them. Those within 0.3 eV can differ, since a flatter band nearby can outweigh that state.", "The rest of the states lies in shells that aren't named, such as most elements' outer s, or in no orbital, as between the atoms. Most metals' empty p shells aren't projected on, so their neighbours' counts and shares take in part of that weight.", "The remaining notes are on the crystal's structure and ground state.", "r²SCAN+rVV10 can choose the wrong magnetic order, or give one to a crystal that really has none."], "caution": "The crystal's structure or ground state is in some doubt; see the notes after the results.", "structure": {"cell": {"a": 6.154, "b": 3.502, "c": 8.703, "beta": 91.22}, "sites": [["Cr", "2e", 0.0748, 0.25, 0.1621], ["Ge", "2e", 0.4291, 0.25, 0.7968], ["S", "2e", 0.081, 0.25, 0.6901], ["S", "2e", 0.3929, 0.25, 0.3286], ["S", "2e", 0.7599, 0.25, 0.99]], "relaxed_in": "r²SCAN+rVV10", "starting_structure": "a calculated one from the Alexandria database"}, "values": {"filled_shells": {"Cr 3d": {"electrons_per_atom": 4.7, "centre_eV": -2.65, "lower_mark_eV": -6.1, "upper_mark_eV": -1.2}, "Ge 4s": {"electrons_per_atom": 1.5, "centre_eV": -8.25, "lower_mark_eV": -14.7, "upper_mark_eV": -1.0}, "Ge 4p": {"electrons_per_atom": 2.1, "centre_eV": null, "lower_mark_eV": null, "upper_mark_eV": -2.0}, "S 3p": {"electrons_per_atom": 4.5, "centre_eV": -3.63, "lower_mark_eV": -6.5, "upper_mark_eV": -1.5}}, "shares_within_0.3_eV_of_the_valence_band_top_percent": {"S 3p": 49, "Ge 4s": 20, "Cr 3d": 16, "Ge 4p": 9, "the rest": 6}, "shares_within_0.3_eV_of_the_conduction_band_bottom_percent": {"S 3p": 43, "Ge 4s": 20, "Cr 3d": 17, "Ge 4p": 12, "the rest": 7}, "shares_of_the_highest_filled_state_percent": {"S 3p": 55, "Ge 4s": 20, "Ge 4p": 10, "Cr 3d": 10, "the rest": 6}, "shares_of_the_lowest_empty_state_percent": {"S 3p": 46, "Ge 4s": 19, "Cr 3d": 19, "Ge 4p": 8, "the rest": 8}}, "ground_state": {"method": "r²SCAN+rVV10", "program": "our DFT code", "energy_above_hull_meV_per_atom": 46, "magnetic_order": "antiferromagnetic"}, "notes_on_the_results": {"notes": ["Part of Ge 4p lies far down, among the s bands, which pull its lower mark down to −14.0 eV, and can pull its centre too, which comes out at −6.53 eV, so neither is given as a value.", "The remaining notes are on the crystal's structure and ground state.", "Another structure of this formula, one built by analogy with a form of CrGeTe₃, in space group R-3, lies 17 meV per atom below the crystal.", "Against the structure on which the magnetic orders were first compared, the lowest one's relaxation strains the crystal by up to 1.3% and shifts atoms by up to 0.08 Å.", "Calculated moments can open a gap as narrow as this crystal's in one that is really a metal, as r²SCAN's do in TaSe₂, though a real gap may also be wider."]}, "run_times": {"this_property": ["Our DFT code, r²SCAN+rVV10 single point with density of states (20 atoms, 120 k-points, 576-point k-mesh for the density of states, spin-polarised): 1.9 min on 16 vCPUs (AMD EPYC)."]}}